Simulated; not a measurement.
{"formula": "AgAu6", "space_group": "P4/mmm", "property": "Mössbauer parameters", "of": {"nucleus": "197Au"}, "method": {"name": "r²SCAN", "program": "dft", "known_error": "Those of linear gold(I) were 11 to 38% too small, and those of square-planar gold(III) up to 1.9 mm/s off, most of all where the measured one is near zero."}, "notes": ["Spin–orbit coupling is left out, which can move the gradients at and beside Au. In our tests it moved some heavy elements' by next to nothing, and Bi's in Bi₂Se₃ by over half."], "caution": "The crystal's structure or ground state is in some doubt; see the notes after the results.", "structure": {"cell": {"a": 4.02, "c": 8.147}, "sites": [["Ag", "1a", 0, 0, 0], ["Au", "1b", 0, 0, 0.5], ["Au", "1c", 0.5, 0.5, 0], ["Au", "4i", 0, 0.5, 0.2626]], "relaxed_in": "r²SCAN", "starting_structure": "a calculated one from the Alexandria database"}, "values": {"sites": {"Au1": {"isomer_shift_mm_per_s": null, "quadrupole_splitting_mm_per_s": -1.57, "Vzz_1e21_V_per_m2": -14.8, "asymmetry": 0, "Vzz_axis": "along c"}, "Au2": {"isomer_shift_mm_per_s": null, "quadrupole_splitting_mm_per_s": -0.53, "Vzz_1e21_V_per_m2": -5.01, "asymmetry": 0, "Vzz_axis": "along c"}, "Au3": {"isomer_shift_mm_per_s": null, "quadrupole_splitting_mm_per_s": -0.95, "Vzz_1e21_V_per_m2": -8.58, "asymmetry": 0.5, "Vzz_axis": "at right angles to c"}}}, "ground_state": {"method": "r²SCAN", "program": "dft", "energy_above_hull_meV_per_atom": 56, "magnetic_order": "none"}, "notes_on_the_results": {"notes": ["The parameters are for atoms at rest. Velocities are for the γ ray of 77.3 keV. The splitting has the sign of eQVzz, for the ground level's tabulated quadrupole moment Q of +547 mb (Stone, IAEA, INDC(NDS)-0833, 2021). A site's number counts its element's sites in the structure's order.", "At Au1 the isomer shift comes out as +0.82 mm/s.", "At Au2 the isomer shift comes out as +0.13 mm/s.", "At Au3 the isomer shift comes out as +0.16 mm/s.", "By Löwdin's projections in the DFT code, Au1's d orbitals hold 9.76 electrons, and dxy + dx²−y² − (dxz + dyz)/2 − dz² is +0.04, with z along the axis of Vzz; Au2's d orbitals hold 9.82 electrons, and dxy + dx²−y² − (dxz + dyz)/2 − dz² is +0.01, with z along the axis of Vzz; Au3's d orbitals hold 9.77 electrons, and dxy + dx²−y² − (dxz + dyz)/2 − dz² is +0.03, with z along the axis of Vzz. These counts move charge from anions to cations, so they compare only between sites with like neighbours, and to about 0.03 electron. A positive imbalance makes Vzz more positive, but uneven p orbitals, which aren't counted, often outweigh it.", "The isomer shift is against a source in Pt, from the density at the nucleus by a straight line that is fitted to the measured shifts of 12 sites. It misses those by nearly a fifth of their range, so the shift isn't given as a value.", "The remaining notes are on the crystal's structure and ground state.", "Another structure of this formula, one from Alexandria in space group R-3, lies 27 meV per atom below the crystal."]}, "run_times": {"this_property": ["r²SCAN single point with electric field gradients (7 atoms, 2,800 k-points): 40 s on 4 vCPUs (Intel Xeon).", "r²SCAN single point with electric field gradients on a coarser k-mesh as a check (7 atoms, 1,440 k-points): 61 s on 4 vCPUs (Intel Xeon).", "r²SCAN single point (7 atoms, 648 k-points): 27 s on 4 vCPUs (Intel Xeon).", "Together these used 8.5 vCPU-minutes."]}}